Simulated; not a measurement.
{"formula": "In3AsSe3", "space_group": "Cm", "property": "second-order optical susceptibility", "method": {"name": "r²SCAN perturbation theory to third order, for the electrons at low frequency with the ions held, on the structure from r²SCAN+rVV10", "program": "The DFT code, with our own scripts for the figures over directions", "known_error": "The error of these figures isn't known, since our tests against measurement counted no such run."}, "notes": ["The response has local fields but no excitons, and keeps r²SCAN's own gap, which is about 0.5 eV on its k-mesh, though a mesh can miss the band edges."], "caution": "Some of these results are doubtful; see the notes after them.", "values": {"powder_d_pm_per_V": null, "largest_d_with_pump_and_harmonic_polarised_alike_pm_per_V": null}, "structure": {"cell": {"a": 13.842, "b": 4.151, "c": 7.222, "beta": 100.05}, "sites": [["In", "2a", 0, 0, 0], ["In", "2a", 0.2285, 0, 0.7639], ["In", "2a", 0.488, 0, 0.4961], ["As", "2a", 0.4215, 0, 0.8107], ["Se", "2a", 0.1847, 0, 0.0887], ["Se", "2a", 0.6791, 0, 0.5337], ["Se", "2a", 0.9121, 0, 0.2988]], "relaxed_in": "r²SCAN+rVV10", "starting_structure": "a calculated one from the Materials Project"}, "ground_state": {"method": "r²SCAN+rVV10", "program": "dft", "energy_above_hull_meV_per_atom": 18, "magnetic_order": "none"}, "notes_on_the_results": {"notes": ["This run failed a check, so its figures are only in these notes, as calculated, and aren't given as values. In r²SCAN+rVV10 the least direct gap is only 0.47 eV, under our limit of 0.7 eV, below which a response of third order depends strongly on the gap, and may not be converged.", "d = χ⁽²⁾/2 in pm/V, with x along a, y along b and z normal to both: d₃₂ = −99.7, d₁₁ = +42.4, d₁₃ = −42.4, d₁₂ = −20.9, d₃₁ = +16.6, d₃₃ = −1.75, and symmetry gives the rest.", "Kurtz and Perry's root mean square over orientations, as for a powder, is 71.6 pm/V. With the pump and its harmonic polarised alike, d reaches 123 pm/V, at θ = 54° from z and φ = 77° from x.", "The electrons' refractive index at low frequency is 2.777 for light polarised at θ = 38° from z and φ = 0° from x; 2.789 at θ = 52° from z and φ = 180° from x; 2.900 along b (x lies along a, and z is normal to a and b). Miller's ratio, the powder's d over the cube of the mean susceptibility of 6.97, is 0.212 pm/V. The run bounds its own numerical error at 0.04 pm/V in an entry of d.", "The remaining notes are on the crystal's structure and ground state.", "In r²SCAN+rVV10, a gap as narrow as this crystal's is often half the real one, or less."]}, "run_times": {"this_property": ["r²SCAN DFPT Raman tensors and χ⁽²⁾ with their ground state (7 atoms, 48 k-points, 288-point k-mesh for the density and further k-points of its own for the field's response): 19 min on 16 vCPUs (AMD EPYC)."]}}